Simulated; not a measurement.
{"property": "capture of carriers at a defect's level", "host": "hafnon, HfSiO₄", "formula": "HfSiO4", "space_group": "I4_1/amd", "defect": "N on a site of O", "symbol": "N_O", "level": "(+3/+2)", "method": "Every value is calculated by DFT, and not measured, in our plane-wave PAW DFT code. Each is under its method's name: the screened hybrid HSE06; DD-r²SCAN, which is r²SCAN with a share of 1/ε∞ = 0.269 of unscreened exact exchange; the middle-range hybrid HISS; or plain r²SCAN, whose gap is too narrow. The cell has 180 sites, on r²SCAN's lattice, with one mean-value k-point and smooth cutoffs centred on 510 eV (HSE06 and HISS) and 540 eV (DD-r²SCAN and r²SCAN). Each charge's start came from a search of many sites, shapes and spins in r²SCAN and HSE06, on an earlier build. HSE06 relaxed those starts. To find two states that a downhill path joins, one charge's structure is then given the other charge and relaxed. Each method relaxed both states at those spins, and followed each along the line through the minima, with closed shells kept unpolarised. Lower electronic states were searched for at both minima's structures, and not at the other points. The points take a looser SCF tolerance than the default, which moved a test's energy by under 0.2 meV. Where the carrier leaves its orbital on the defect, the difference of the two curves is extended as a straight line. Levels have Kumagai and Oba's correction (Phys. Rev. B 89, 195205), and count from that method's own band edges. The ions beyond the cell are added, as a second vibration that a point charge displaces, to the relaxation energies, Huang–Rhys factors, light, barriers and cross-sections. Cross-sections follow Alkauskas, Yan and Van de Walle (Phys. Rev. B 90, 075202), on each method's anharmonic curves. All take HSE06's electron–phonon coupling with the bands within 26 meV of the edge, uncorrected for the cell's charge, and a point charge's Sommerfeld factor at HSE06's harmonic mean mass. That analysis is by our own code. There is no spin–orbit coupling, dispersion term, vibrational entropy or narrowing of the gap by vibrations.", "lab_check": {"result": "This kind missed most of the marks that were set before it was compared with measurements. Only its levels passed. The figures are HSE06's, mostly for Si, Ge and GaN, and no gate oxide or silicon nitride was checked.", "levels": "Passed in HSE06 and DD-r²SCAN, and missed in the other two. 55 of 57 were found, and missed by 0.13 eV on average (10% of the gap), and by up to 0.67. DD-r²SCAN's missed by 0.13, HISS's by 0.18 and r²SCAN's by 0.28. Differences within a host missed by 0.14 eV, which is 90% of their mean size, though those over 0.2 eV had the right sign in 93% of pairs. The only three in oxides (Ga₂O₃ and ZnO) were all about 0.4 eV too shallow (34 to 71% of their depth). HSE06's gaps of GaN and AlN are 8% too narrow, and the other hybrids' 5 to 16% too wide. Oxides' gaps may be further off.", "relaxation_energies": "Missed. 20 were too large by 0.17 eV on average (53% of the measured mean), as an offset and not a factor, and the other hybrids' were larger still. In GaN about 0.07 eV of that comes from how the measured ones are defined. Changes within a host were good to 28%, and those over 0.1 eV had the right sign in 96% of pairs. Ten phonon energies were 37% too low, largely as they leave out the ions beyond the cell.", "light": "Missed. All 16 energies were too low, by 0.45 eV on average (17%; DD-r²SCAN's missed by 12% and HISS's by 11%) and by up to 1.3 in ZnO, though changes over 0.2 eV within a host all had the right sign. Ten widths in GaN were within 11% on average, but their order was unreliable.", "cross_sections": "Missed badly. 30 of 44 got a value. The 16 that release under three times their relaxation energy were off by a median factor of 10, and by up to 10⁵. The other 14 were off by a median factor of about 6,000, and by up to 10¹⁰ or more, nearly all too low, as were all 7 at attractive centres.", "barriers": "Missed. The cross-sections' own had a value for only 11, which missed by 0.02 eV on average, or as much as their size. Of the 16 classical barriers on the curves, 8 were under 0.1 eV, and the rest were 0.12 to 2.3 eV. So a high barrier or a small cross-section here doesn't show that the real capture is slow."}, "known_error": "A random sample, of 69 levels of 25 defects, was repeated in HSE06 in a cell about twice as large, at one k-point. In gaps over 2 eV the levels moved by 0.3% of the gap on average, the relaxation energies by 1.5% of their mean and the barriers by 5% of theirs. In narrower gaps those were 1.3%, 7% and 27%, the last mostly in a few cases. Cross-sections typically moved under twofold, but at worst by over 10⁵ (in Ge). By the later, fuller set of those repeats, about one in nine distances between the minima, and one in seven Huang–Rhys factors, moved by 10% or more. Searching 26 crossings in all coordinates changed their barriers by about 20% of their mean, and lowered 5 by over 0.1 eV. In a small cell, VASP's HSE06 repeated 172 sums of the two relaxation energies to 0.3% of their mean in the wider gaps, and to 0.5% in the narrower. In one more it ended in another electronic state, and was 55% higher. A barrier that rests on an extended curve is rough. Searching 61 defects again, with three times the random moves, found a lower state at 7 of their 183 stable charges (4%).", "definitions": "Q is the mass-weighted distance along the straight line from the higher charge's minimum (x = 0) to the lower's (x = 1). A charge's relaxation energy is its energy at the other's structure above its own minimum. Its phonon energy is from the cell's curvature along Q about that minimum, and its Huang–Rhys factor counts the phonons in its relaxation. A barrier on the curves is the least classical energy at which the two states meet, with the carrier at its band's edge. Tunnelling or a crossing off the line can make a real activation energy far lower, and a repulsive centre's field adds to it. Marcus's is (released − λ)²/4λ, for the mean relaxation energy λ, where the two are within twofold. A capture is inverted if it releases more than the final charge's relaxation energy. Light's energies are vertical ones, between the level and that band's edge. They're given where they lie in the gap and both charges keep the carrier on the defect, and don't show that it glows. A width is at half height, for a Gaussian. It takes one vibration along the line for all those in the cell, and so is narrower than they would give wherever soft and stiff ones both take part. A cross-section is for direct capture by many phonons alone, into one final structure, and is the coefficient over √(3kT/m), with the density-of-states mass. It leaves out capture through excited or hydrogen-like states, other vibrations, Auger capture and light, so a real one can be far larger. The carrier is taken to be in its band, though many oxides trap holes by themselves. A host's atom between the sites, with an empty site beside it, has sometimes just swung aside by about 1 Å, with its bonds whole. A small v is a vacancy.", "notes_with_values_in_HSE06_unless_they_name_another_method": ["Some of these results are doubtful; see the notes after them."], "band_gap_eV": {"HSE06": 7.24, "DD-r²SCAN": 8.59, "HISS": 8.21, "r²SCAN": 5.99}, "level_above_valence_band_eV": {"HSE06": 1.61, "DD-r²SCAN": 2.4, "HISS": 2.22, "r²SCAN": 0.8}, "distance_between_the_minima_u½Å": {"HSE06": 3.63, "DD-r²SCAN": 4.02, "HISS": 3.89, "r²SCAN": 3.57}, "longest_move_of_an_atom_Å": {"HSE06": 0.51, "DD-r²SCAN": 0.6, "HISS": 0.57, "r²SCAN": 0.53}, "part_of_each_relaxation_energy_from_ions_beyond_the_cell_eV": 0.31, "states": [{"charge": 3, "net_spin_μB": 2, "structure_in_HSE06": "One N lies 0.78 Å from a 3-fold site of O, with 1 O at 1.28 Å and 2 Hf at 2.50 to 2.86 Å. Of the host's other atoms, these have drawn together: Si–O from 3.30 to 1.68 Å. Of the host's other atoms, these have drawn apart: O–Hf from 2.26 to 3.34 Å.", "relaxation_is_a_rough_one_from_an_extended_curve_in": "r²SCAN", "relaxation_energy_eV": {"HSE06": 1.64, "DD-r²SCAN": 1.78, "HISS": 1.81, "r²SCAN": 1.46}, "phonon_energy_meV": {"HSE06": 26, "DD-r²SCAN": 24, "HISS": 25, "r²SCAN": 26}, "Huang_Rhys_factor": {"HSE06": 54.0, "DD-r²SCAN": 64.0, "HISS": 63.0, "r²SCAN": 48.0}}, {"charge": 2, "net_spin_μB": 1, "structure_in_HSE06": "One O lies between the sites, with 1 N at 1.38 Å and 1 Si at 1.67 Å. One O lies between the sites, with 2 Si at 1.71 Å and 1 Hf at 2.30 Å. One N lies 0.32 Å from a 3-fold site of O, with 1 O at 1.38 Å and 2 Hf at 2.24 to 2.34 Å. A 3-fold site of O is empty, 1.19 Å from the O, 1.91 Å from the O and 2.57 Å from the N. A 3-fold site of O is empty, 3.75 Å from the O, 1.08 Å from the O and 4.86 Å from the N. The two empty sites are 2.83 Å apart.", "relaxation_energy_eV": {"HSE06": 1.98, "DD-r²SCAN": 2.12, "HISS": 2.14, "r²SCAN": 1.85}, "phonon_energy_meV": {"HSE06": 38, "DD-r²SCAN": 38, "HISS": 39, "r²SCAN": 38}, "Huang_Rhys_factor": {"HSE06": 47.0, "DD-r²SCAN": 52.0, "HISS": 51.0, "r²SCAN": 44.0}}], "electron_capture": {"reaction": "N_O(+3) + e⁻ → N_O(+2)", "centre": "attractive", "energy_released_eV": {"HSE06": 5.64, "DD-r²SCAN": 6.18, "HISS": 5.98, "r²SCAN": 5.2}, "barrier_rests_on_an_extended_curve_in": "HSE06, DD-r²SCAN, HISS and r²SCAN", "barrier_on_the_curves_eV": {"DD-r²SCAN": "over 2.5", "HISS": "1.5 to 2.3, by where the extension begins"}, "Marcus's_barrier_eV": {"HSE06": 2.03, "DD-r²SCAN": 2.29, "HISS": 2.03, "r²SCAN": 1.9}, "emitted_light_eV": {"HSE06": 3.66, "DD-r²SCAN": 4.06, "HISS": 3.84, "r²SCAN": 3.34}, "its_width_at_0_K_eV": {"HSE06": 0.64, "DD-r²SCAN": 0.62, "HISS": 0.64, "r²SCAN": 0.62}, "absorbed_light_that_frees_the_carrier_eV": {"DD-r²SCAN": 7.97, "HISS": 7.79}, "doubts_on_the_cross_section": "An attractive centre often captures much faster through its hydrogen-like states.", "direct_multiphonon_cross_section_at_300_K_cm²": {"HSE06": "under 1e-24", "DD-r²SCAN": "under 1e-24", "r²SCAN": "under 1e-24"}, "in_HSE06": {"coupling_eV_per_u½Å": 0.022, "coupling_taken_at": "N_O(+2)", "Sommerfeld_factor_at_300_K": 68.0}}, "hole_capture": {"reaction": "N_O(+2) + h⁺ → N_O(+3)", "centre": "repulsive", "energy_released_eV": {"HSE06": 1.61, "DD-r²SCAN": 2.4, "HISS": 2.22, "r²SCAN": 0.8}, "barrier_on_the_curves_eV": {"HSE06": 0.0, "DD-r²SCAN": 0.08, "HISS": 0.03}, "Marcus's_barrier_eV": {"HSE06": 0.01, "DD-r²SCAN": 0.03, "HISS": 0.01, "r²SCAN": 0.11}, "emitted_light_eV": {"DD-r²SCAN": 0.62, "HISS": 0.41}, "absorbed_light_that_frees_the_carrier_eV": {"HSE06": 3.58, "DD-r²SCAN": 4.53, "HISS": 4.36, "r²SCAN": 2.65}, "doubts_on_the_cross_section": "A point charge overstates the repulsion of so heavy or weakly screened a carrier.", "direct_multiphonon_cross_section_at_300_K_cm²": {"HSE06": 2.6e-21, "DD-r²SCAN": 4.8e-22, "HISS": 1.3e-21, "r²SCAN": 9.5e-23}, "its_range_among_the_hybrids_in_decades": 0.7, "in_HSE06": {"coupling_eV_per_u½Å": 0.017, "coupling_taken_at": "N_O(+3)", "Sommerfeld_factor_at_300_K": 1.6e-07, "coefficient_at_300_K_cm³_per_s": 1.6e-14, "cross_section_cm²": {"150 K": 2.8e-23, "450 K": 2.1e-20}, "its_activation_energy_near_300_K_eV": 0.14}}, "agreement_between_methods": {"the_level_lies": {"in the gap's lower half": "HSE06, DD-r²SCAN, HISS and r²SCAN"}, "the_lower_barrier_on_the_curves_is": {"the hole's": "HSE06, DD-r²SCAN and r²SCAN"}, "the_electron's_capture_is": {"inverted": "HSE06, DD-r²SCAN, HISS and r²SCAN"}, "the_hole's_capture_is": {"not inverted": "HSE06 and r²SCAN", "inverted": "DD-r²SCAN and HISS"}, "range_of_λ_among_the_hybrids_as_percent_of_its_mean": 9}, "atoms_in_HSE06": {"orbital_that_takes_the_carrier": "By Löwdin's projections at x = 0.4 and one k-point, which can make like atoms differ, it has 62% on N1 (mostly p), 12% on O1 (mostly p) and 6% on Hf2 (mostly d), and 0% on the half of the atoms that is furthest from the defect.", "bonds_and_near_distances_that_change_most_Å_from_+3_to_+2": ["Hf2–N1 2.864 → 2.342", "Hf1–N1 2.501 → 2.241", "Hf3–O1 2.715 → 2.964", "Hf4–O1 2.981 → 3.189", "O5–Hf5 2.360 → 2.466", "Si1–O1 1.775 → 1.671"], "columns": "atom | place at x = 0, in Å from the defect's middle | move to x = 1, in Å | moments at x = 0 and 1, in μB | Bader charges likewise", "nearest_atoms": ["N1 | 0.00 0.00 0.00 | -0.29 0.02 0.42 | 1.32 0.68 | 0.01 -0.49", "O1 | 0.38 -0.74 -0.97 | -0.11 0.20 0.26 | 0.36 0.16 | -0.91 -1.03", "Si1 | -0.86 -2.01 -1.00 | 0.07 0.19 0.10 | 0.05 0.02 | 3.28 3.29", "Hf1 | -0.59 2.26 0.88 | 0.01 -0.08 0.01 | 0.03 0.03 | 2.83 2.81", "O2 | 0.62 2.21 -1.03 | 0.01 -0.01 0.00 | 0.05 0.00 | -1.52 -1.53", "O3 | -0.72 -2.48 0.50 | -0.05 -0.06 0.01 | 0.02 0.00 | -1.56 -1.55", "O4 | 1.43 -1.18 1.96 | 0.04 -0.02 0.01 | 0.03 0.02 | -1.53 -1.53", "Hf2 | -0.61 -1.26 2.50 | 0.00 0.04 -0.11 | 0.03 0.02 | 2.86 2.84", "Hf3 | 2.84 -1.16 -2.04 | 0.01 0.00 0.00 | 0.01 0.00 | 2.83 2.83", "Hf4 | -0.73 -1.01 -3.72 | -0.01 -0.01 0.03 | 0.01 0.00 | 2.82 2.82", "O5 | -0.59 -5.45 -3.23 | 0.01 0.11 0.00 | 0.00 0.00 | -1.56 -1.56", "Hf5 | -0.60 -7.79 -3.58 | 0.00 0.00 0.01 | 0.00 0.00 | 2.86 2.85"]}, "curves_in_HSE06": {"columns": "x | Q in u½Å | the cell's energy in eV above its own minimum, of N_O(+3) | of N_O(+2). Brackets mark a point that the curve leaves out, as one charge's electrons are changing their state there or before it, and a dash one that wasn't obtained.", "points": ["-1.78 | -6.47 | 2.636 | –", "-1.29 | -4.69 | 1.398 | –", "-0.80 | -2.90 | 0.566 | (3.872)", "-0.35 | -1.27 | 0.119 | 2.648", "0.00 | 0.00 | 0.000 | 1.673", "0.20 | 0.73 | 0.045 | 1.153", "0.40 | 1.45 | 0.188 | 0.695", "0.60 | 2.18 | 0.442 | 0.330", "0.80 | 2.90 | 0.821 | 0.088", "1.00 | 3.63 | 1.330 | 0.000", "1.26 | 4.56 | 2.165 | 0.165", "1.48 | 5.38 | (2.855) | 0.623", "1.71 | 6.20 | – | 1.422", "1.93 | 7.02 | – | 2.621"]}, "host_crystal": {"primitive_cell_Å": ["3.2906 3.2906 2.9854", "-3.2906 -3.2906 2.9854", "3.2906 -3.2906 -2.9854"], "supercell_matrix": [[3, 1, 1], [-1, 0, 2], [-2, -3, -2]], "nearest_image_Å": 13.7, "means_over_directions_in_r²SCAN": {"optical_permittivity": 3.72, "static_permittivity": 11.6, "mean_longitudinal_optical_phonon_meV": 95}, "masses_of_one_band_and_valley_in_HSE06": {"electron": {"density_of_states": 6.1, "harmonic_mean": 2.6}, "hole": {"density_of_states": 3.6, "harmonic_mean": 2.3}}}, "notes_on_the_results": {"notes_with_values_in_HSE06_unless_they_name_another_method": ["N_O(+3) is never the lowest charge (a negative U), by at least 1.36 eV: +4 and 0 are equal at 1.51 eV from the valence band's edge.", "The search for starts, in HSE06 or r²SCAN, met a state well under its own lowest N_O(+3), at this charge or another, in which the host had rearranged further or another defect had formed. That state wasn't taken as a start.", "In the search for starts N_O(+3) had another spin within 0.1 eV, so its spin is undecided.", "This N_O(+2) lies 0.98 eV above the lowest that was found at that charge, and so is metastable. The level between the two charges' lowest states is at 0.63 eV from the valence band's edge.", "N_O(+2) is never the lowest charge (a negative U), by at least 0.48 eV: +4 and 0 are equal at 1.51 eV from the valence band's edge.", "The search for starts, in HSE06 or r²SCAN, met a state well under its own lowest N_O(+2), at this charge or another, in which the host had rearranged further or another defect had formed. That state wasn't taken as a start."]}, "run_times": ["HSE06 relaxation and search for lower electronic states in our DFT code, 4 runs (180 atoms): 41 to 73 s each on one H100.", "HSE06 in our DFT code: both charges' relaxations, the points of both curves, and the searches for lower electronic states (180 atoms): 321 s on one H100.", "HSE06 relaxation of the perfect supercell, and band edges in the primitive cell, in our DFT code (180 atoms): 23 s on one H200.", "HSE06 electron–phonon couplings with the band edges in our DFT code (180 atoms): 395 s on one H100.", "DD-r²SCAN in our DFT code: both charges' relaxations, the points of both curves, and the searches for lower electronic states (180 atoms): 474 s on one H100.", "DD-r²SCAN relaxation of the perfect supercell, and band edges in the primitive cell, in our DFT code (180 atoms): 21 s on one H200.", "HISS in our DFT code: both charges' relaxations, the points of both curves, and the searches for lower electronic states (180 atoms): 462 s on one H100.", "HISS relaxation of the perfect supercell, and band edges in the primitive cell, in our DFT code (180 atoms): 57 s on one H200.", "r²SCAN in our DFT code: both charges' relaxations, the points of both curves, and the searches for lower electronic states (180 atoms): 1,621 s on 32 vCPUs (AMD EPYC 9755).", "r²SCAN relaxation of the perfect supercell, and band edges in the primitive cell, in our DFT code (180 atoms): 29 s on 32 vCPUs (AMD EPYC)."]}